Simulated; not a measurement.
{"formula": "La3SbS5Cl2", "space_group": "Cc", "property": "electric field gradients and quadrupole couplings", "method": {"name": "r²SCAN+rVV10", "program": "dft", "known_error": "In our tests on 74 crystals, 83 quadrupole couplings of various elements lay typically 10% from the measured ones, and within 25% four times in five, though small ones can be far off."}, "notes": ["The gradients are for atoms at rest. Vzz is the tensor's principal value of largest size. A coupling is the size of eQVzz/h, for the isotope's tabulated quadrupole moment Q (Stone, IAEA, INDC(NDS)-0833, 2021). A site's number counts its element's sites in the structure's order.", "Spin–orbit coupling is left out, which can move the gradients at and beside Sb. In our tests it moved some heavy elements' by next to nothing, and Bi's in Bi₂Se₃ by over half.", "The remaining notes are on the crystal's structure and ground state.", "The gap in r²SCAN+rVV10 is typically 20 to 30% too narrow, by our tests."], "caution": "Some of these results are doubtful; see the notes after them.", "structure": {"cell": {"a": 22.211, "b": 7.111, "c": 7.134, "beta": 98.98}, "sites": [["La", "4a", 0, 0.2019, 0], ["La", "4a", 0.1536, 0.2105, 0.6552], ["La", "4a", 0.2977, 0.2147, 0.1434], ["Sb", "4a", 0.4528, 0.1927, 0.9296], ["S", "4a", 0.0333, 0.4285, 0.6766], ["S", "4a", 0.073, 0.0561, 0.3334], ["S", "4a", 0.228, 0.0507, 0.4016], ["S", "4a", 0.3829, 0.0609, 0.4787], ["S", "4a", 0.4168, 0.4247, 0.1403], ["Cl", "4a", 0.1627, 0.3865, 0.0283], ["Cl", "4a", 0.2845, 0.3915, 0.7709]], "relaxed_in": "r²SCAN+rVV10", "starting_structure": "a calculated one from the Open Quantum Materials Database"}, "values": {"sites": {"La1": {"Vzz_1e21_V_per_m2": 6.24, "asymmetry": 0.14, "isotope": "139La", "quadrupole_coupling_size_MHz": 31.1, "highest_NQR_line_MHz": 6.65}, "La2": {"Vzz_1e21_V_per_m2": 5.94, "asymmetry": 0.48, "isotope": "139La", "quadrupole_coupling_size_MHz": 29.6, "highest_NQR_line_MHz": 6.19}, "La3": {"Vzz_1e21_V_per_m2": 6.84, "asymmetry": 0.84, "isotope": "139La", "quadrupole_coupling_size_MHz": 34.1, "highest_NQR_line_MHz": 6.74}, "Sb": {"Vzz_1e21_V_per_m2": -24.4, "asymmetry": 0.24, "isotope": "121Sb", "quadrupole_coupling_size_MHz": 321, "highest_NQR_line_MHz": 95.2}, "S1": {"Vzz_1e21_V_per_m2": 11.9, "asymmetry": 0.16, "isotope": "33S", "quadrupole_coupling_size_MHz": 19.9, "highest_NQR_line_MHz": 9.99}, "S2": {"Vzz_1e21_V_per_m2": 2.39, "asymmetry": 0.39, "isotope": "33S", "quadrupole_coupling_size_MHz": 4.01, "highest_NQR_line_MHz": 2.05}, "S3": {"Vzz_1e21_V_per_m2": -1.25, "asymmetry": 0.44, "isotope": "33S", "quadrupole_coupling_size_MHz": 2.09, "highest_NQR_line_MHz": 1.08}, "S4": {"Vzz_1e21_V_per_m2": 12.5, "asymmetry": 0.37, "isotope": "33S", "quadrupole_coupling_size_MHz": 21.0, "highest_NQR_line_MHz": 10.7}, "S5": {"Vzz_1e21_V_per_m2": 12.3, "asymmetry": 0.28, "isotope": "33S", "quadrupole_coupling_size_MHz": 20.6, "highest_NQR_line_MHz": 10.4}, "Cl1": {"Vzz_1e21_V_per_m2": -3.53, "asymmetry": 0.96, "Vzz_axis": "at 68° to its shortest bond (to La)", "isotope": "35Cl", "quadrupole_coupling_size_MHz": 6.97, "highest_NQR_line_MHz": 3.98}, "Cl2": {"Vzz_1e21_V_per_m2": 4.05, "asymmetry": 0.88, "Vzz_axis": "at 35° to its shortest bond (to La)", "isotope": "35Cl", "quadrupole_coupling_size_MHz": 8.01, "highest_NQR_line_MHz": 4.49}}}, "ground_state": {"method": "r²SCAN+rVV10", "program": "dft", "energy_above_hull_meV_per_atom": 0, "magnetic_order": "none"}, "notes_on_the_results": {"notes": ["By Löwdin's projections, Cl1's p orbital along the axis of Vzz holds 1.88 electrons, and the two across it 1.80 each on average; Cl2's p orbital along the axis of Vzz holds 1.76 electrons, and the two across it 1.85 each on average. These counts move charge from anions to cations, so they compare only between sites with like neighbours, and to about 0.03 electron. In our tests an imbalance of under 0.2 electron followed the gradient poorly.", "Where the asymmetry is near 1, Vzz's sign and axis say little."]}, "run_times": {"this_property": ["r²SCAN+rVV10 single point with electric field gradients (22 atoms, 100 k-points): 31 s on 16 vCPUs (Intel Xeon).", "r²SCAN+rVV10 single point (22 atoms, 100 k-points): 57 s on 16 vCPUs (Intel Xeon).", "Together these used 23 vCPU-minutes."]}}